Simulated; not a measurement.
{"formula": "TiV3Fe4", "space_group": "P4/mmm", "property": "optical response and colour of a metal", "method": {"name": "r²SCAN", "program": "dft", "known_error": "In our tests on 21 metals, its reflectance near 633 nm missed the measured one by 4 percentage points in the median, but by 19 to 28 in copper, TiN and AuAl₂, and in an earlier test by 38 in VN."}, "notes": ["The spectrum is that of independent particles, without local fields or spin–orbit coupling. The free electrons' damping isn't calculated, but taken as 0.1 eV. The transitions between bands are smeared by 0.1 eV, and their lifetimes, which would smooth peaks and dips, are left out.", "A reflectance is a flat surface's at normal incidence, and the colour is that of its mirror reflection in daylight. They and ε are means over polarisations. The film is free-standing and has that mean ε, and the sunlight is AM1.5G. The sphere is far smaller than the wavelength, and a value for a range is a mean over photon energy. The dip is the lowest clear local minimum from 390 to 750 nm, and its place is only rough.", "These are the figures of the magnetic order that is given, and can change much with that order. The plasma energy and colour can be far off if the moments are false.", "The lowest plasmon is taken as the first energy at which ε₁ rises through zero with an ε₂ under 2, or under 5 if that zero is sharp. The strongest peak of energy loss can lie far higher. Over 8 eV ε₁ often grazes zero, so the plasmon can be many eV wide, and another zero could have counted. Its energy hasn't been tested against measurement.", "The remaining notes are on the crystal's structure and ground state.", "r²SCAN puts the magnetic metals Cr, Fe and Co too low in energy beside many of their compounds, so one that has been made can seem unstable, most of all where that element is among its competing phases.", "r²SCAN can give a metal moments that are too large, or that the real one lacks, and can choose the wrong order."], "values": {"unscreened_plasma_energy_of_free_electrons_eV": 4.59, "least_unscreened_plasma_energy_over_polarisations_eV": 4.12, "polarisation_of_plasmon_and_onset": "across c", "lowest_plasmon_eV": 15.91, "interband_onset_eV": null, "reflectance_percent": {"450 nm": 52, "550 nm": 46, "633 nm": 50, "650 nm": 50}, "permittivity_at_633_nm": {"ε1": 2.9, "ε2": 18}, "dip_in_reflectance": {"wavelength_nm": 550, "reflectance_percent": 46}, "interband_ε2": {"0.5 eV": 58, "0.75 eV": 32, "1 eV": 26, "1.25 eV": 26, "1.5 eV": 23, "2 eV": 18, "3 eV": 22, "5 eV": 9.4}, "colour_CIELAB": {"L*": 74, "a*": 3, "b*": -4, "C*": 5}, "sunlight_absorbed_by_an_opaque_piece_percent": 42, "daylight_through_a_10_nm_film_percent": 25, "width_of_hyperbolic_range_eV": 0.0, "absorption_of_a_small_sphere_in_water_um2_per_um3": {"400 to 700 nm": 11, "700 to 1350 nm": 5.8}, "mean_interband_ε2_from_800_to_2500_nm": 30}, "structure": {"cell": {"a": 2.949, "c": 11.867}, "sites": [["Ti", "1a", 0, 0, 0], ["V", "1b", 0, 0, 0.5], ["V", "2g", 0, 0, 0.2521], ["Fe", "2h", 0.5, 0.5, 0.1334], ["Fe", "2h", 0.5, 0.5, 0.3774]], "relaxed_in": "r²SCAN", "starting_structure": "a calculated one from the Alexandria database"}, "ground_state": {"method": "r²SCAN", "program": "dft", "energy_above_hull_meV_per_atom": 43, "magnetic_order": "ferrimagnetic"}, "notes_on_the_results": {"notes": ["The free electrons' plasma energy is 4.59 eV (4.8 across c and 4.1 along c). The plasmon is given for light polarised across c, where the crystal conducts best. That polarisation's ε₁ first rises through zero at 1.69 eV, but with an ε₂ of 20 that is too damped to count as a plasmon. The lowest zero that is sharp, or has little loss, is the plasmon at 15.91 eV.", "Up to 8 eV, the mean ε₂ of the transitions between bands has local peaks of 24 at 3.3 eV and 5.3 at 7.2 eV. For light polarised across c, the ε₂ of the transitions between bands is already over 1 at 0.3 eV, the lowest energy that is looked at, so no onset is given. A clear window, in which it stays under 1 just above the plasmon, is looked for only where the plasmon lies under 5 eV.", "The absorption of a small sphere of it in water has no strong, clear peak between 0.5 and 5 eV, but rises to 49 μm² per μm³ by 5 eV. The sphere's plasmon needs ε₁ near −3.5 and a small ε₂.", "From 3.36 eV to 3.41 eV, ε₁ is negative for one polarisation and positive for another. But to count as hyperbolic it has to be larger in size than ε₂ in both, and no such range is 0.05 eV wide. Within that stretch it comes nearest at 3.38 eV, where ε is 0.58 + 24i across c and −0.40 + 24i along c."]}, "run_times": {"this_property": ["r²SCAN single point with independent-particle optics (8 atoms, 864 k-points, 432-point k-mesh for the optics, 137 bands, k·p interpolation between the k-points, spin-polarised): 3.1 min on 4 vCPUs (AMD EPYC)."]}}